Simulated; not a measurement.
{"material": "Os(0001) on GaPO₄(01−12) (berlinite structure)", "family": "metal films on oxides and halides", "design": {"metal": "Os(0001)", "substrate": "GaPO4(01-12)"}, "interface": "Os(0001) on GaPO₄(01−12) (berlinite structure)", "metal_structure": "hcp", "model": "A clean film on a clean face, at 0 K. It is strained to a common cell with at least six of its atoms to a layer, and never to a smaller one or a multiple of that, even where the two lattices match, so it usually meets the face at many different sites. The work of adhesion is the work to part them, or twice the metal's surface energy if that is less. The contact angle follows from it by the Young–Dupré equation.", "method": "r²SCAN+rVV10 with PAW at 450 eV, in the DFT code. The learned potential PET-MAD searched for the face's reconstruction and the film's placing, and DFT relaxed the lowest that it found, with the ceramic's lower half held and the film's outer layers rigid. There is no dipole correction. Each material's crystal and surface energy, and an insulator's band edges, were calculated once beforehand, and aren't among this design's timed runs.", "check_against_measurements": {"summary": "The work of adhesion was compared with published wetting, mostly read at second hand (Harding 1970, Ogino 1973, Li 1992, Gladkikh 2015, and others). Nearly all is of liquid drops, whose works were divided by 0.78, the median ratio of the liquids' measured tensions to the calculated surface energies. On 46 pairs, changes were 0.73 J/m² off, against 0.84 for predicting none, but changes of substrate alone were no better than predicting none, and Fe, Co and Ni on silica came out about 1 J/m² too low. So the least change is supported only for a change of metal. A single contact angle, fitted to all pairs, does better, at 0.60. Pairs that reacted in the laboratory were left out, though some are allowed here, such as Ti on MgO. The angle was not scored, and the height and the barrier are unchecked. Three pairs that were found later, on Y₂O₃ and BaTiO₃, were missed by 0.4 to 0.6 J/m², and leave those figures nearly as they are. Only 16 of the listed crystals were compared, so the rest are unchecked, as are films of Sb, Bi and compounds.", "properties": {"work of adhesion": {"bar": "missed, with an error in a change of 0.73 J/m² where at most 0.45 was allowed, and 73% of signs right where 80% were needed", "least_change_taken_as_resolved": "0.8 J/m²"}}, "failed": {"a work of adhesion's change between two substrates": "an error in a change of 0.68 J/m², against a bar of 0.45 and 0.60 for predicting no change"}}, "work_of_adhesion_J_per_m2": 1.64, "work_to_part_J_per_m2": 1.64, "work_to_part_before_sides_relax_J_per_m2": 3.43, "work_to_part_by_PET_MAD_J_per_m2": 0.88, "given_back_as_sides_relax_J_per_m2": {"film": 0.03, "ceramic": 1.75}, "contact_angle_degrees": 123, "metal_surface_energy_J_per_m2": 3.64, "ceramic_surface_energy_mean_of_both_faces_J_per_m2": 1.03, "first_layer_above_highest_ceramic_atom_angstrom": 2.02, "first_layer_to_nearest_ceramic_atom": {"Os–O": {"least_angstrom": 2.03, "mean_angstrom": 2.64, "film_atoms": 10, "film_atoms_near_the_least": 5, "near_means_within_angstrom": 0.35}, "Os–Ga": {"least_angstrom": 2.53, "mean_angstrom": 3.23, "film_atoms": 10, "film_atoms_near_the_least": 3, "near_means_within_angstrom": 0.35}, "Os–P": {"least_angstrom": 3.11, "mean_angstrom": 3.51, "film_atoms": 10, "film_atoms_near_the_least": 5, "near_means_within_angstrom": 0.35}}, "in_the_top_angstrom_of_a_cell_of_the_bare_face": "5 O", "area_angstrom2": 67.1, "film_principal_strains": [0.0245, 0.015], "angle_as_laid_between_film_shortest_in_plane_bond_and_face_shortest_repeat_degrees": 29.8, "k_mesh": [5, 2, 1], "electron_barrier_with_HSE06_edges_eV": 2.95, "ceramic_HSE06_gap_on_its_mesh_eV": 6.73, "barrier_range_over_the_middle_atoms_eV": 0.68, "barrier_definition": "The bulk's HSE06 conduction edge, lined up on the electrostatic potential at the slab's middle atoms, less the slab's r²SCAN+rVV10 Fermi level. The range is the span of those atoms' line-ups. That span is between single sites of a thin, relaxed slab, and isn't the mean's error. In 173 test designs the innermost atoms alone moved the mean by at most about 0.25 eV.", "bulk_HSE06_and_r2SCAN_edges_seconds_on_16_CPUs": 39, "crystals": ["GaPO₄ is indexed in P3121, with a = 4.845 Å, c = 11.027 Å, as DFT relaxed it. It started from the Crystallography Open Database's entry 1518035, which PET-MAD relaxed first."], "structure_relaxed_by_PET_MAD": {"cell_angstrom": [[4.845, 0.0, 0.0], [0.0, 13.857, 0.0], [0.0, 0.0, 28.349]], "elements": ["O", "O", "O", "O", "Ga", "P", "O", "O", "Ga", "P", "O", "O", "P", "Ga", "O", "O", "O", "O", "O", "O", "O", "O", "Ga", "P", "O", "O", "Ga", "P", "O", "O", "P", "Ga", "O", "O", "O", "O", "O", "O", "O", "O", "Ga", "P", "O", "O", "Ga", "P", "O", "O", "P", "Ga", "O", "O", "O", "O", "Os", "Os", "Os", "Os", "Os", "Os", "Os", "Os", "Os", "Os", "Os", "Os", "Os", "Os", "Os", "Os", "Os", "Os", "Os", "Os", "Os", "Os", "Os", "Os", "Os", "Os", "Os", "Os", "Os", "Os", "Os", "Os", "Os", "Os", "Os", "Os", "Os", "Os", "Os", "Os"], "positions_angstrom": [[3.423, 12.635, 5.5], [2.491, 5.379, 5.709], [3.351, 7.735, 6.13], [0.711, 1.066, 6.092], [3.597, 4.092, 6.609], [2.58, 11.627, 6.325], [2.189, 10.275, 5.687], [2.703, 2.506, 6.592], [4.74, 13.369, 6.599], [2.809, 6.449, 6.788], [3.576, 11.097, 7.419], [0.46, 3.511, 6.568], [1.225, 2.236, 6.932], [3.256, 9.304, 7.031], [1.346, 12.3, 6.93], [3.885, 5.675, 7.597], [1.622, 6.862, 7.692], [3.688, 13.845, 8.04], [1.105, 1.915, 8.437], [3.729, 8.66, 8.71], [0.649, 10.251, 9.437], [3.189, 3.619, 9.442], [1.326, 6.473, 9.5], [3.752, 13.405, 9.506], [3.016, 12.082, 9.761], [0.376, 4.962, 9.894], [2.193, 2.157, 9.899], [4.608, 9.086, 9.899], [0.376, 13.209, 9.904], [2.997, 6.076, 10.158], [3.762, 4.771, 10.295], [1.333, 11.704, 10.294], [3.159, 0.684, 10.36], [0.682, 7.944, 10.317], [3.723, 9.439, 11.117], [1.23, 2.447, 11.475], [3.716, 4.348, 11.808], [1.461, 11.09, 12.03], [3.042, 12.734, 13.065], [1.088, 6.16, 12.056], [3.76, 8.966, 12.871], [1.389, 1.966, 12.937], [0.541, 0.749, 13.28], [2.863, 7.394, 13.377], [0.3, 4.683, 12.891], [2.138, 11.534, 13.333], [2.85, 1.736, 13.288], [0.622, 8.411, 13.306], [1.367, 7.075, 13.266], [3.746, 0.291, 14.136], [0.897, 3.226, 13.785], [3.043, 10.33, 13.867], [1.015, 11.736, 14.343], [0.824, 6.05, 14.331], [0.912, 0.643, 16.467], [3.331, -0.696, 16.453], [0.897, 3.372, 16.441], [3.315, 2.033, 16.459], [0.875, 6.159, 16.448], [3.304, 4.761, 16.486], [0.892, 8.919, 16.477], [3.304, 7.56, 16.477], [0.924, 11.706, 16.405], [3.312, 10.279, 16.418], [1.706, 2.009, 18.531], [4.13, 0.626, 18.523], [1.695, 4.77, 18.527], [4.132, 3.394, 18.531], [1.701, 7.544, 18.531], [4.123, 6.162, 18.534], [1.713, 10.329, 18.504], [4.12, 8.94, 18.525], [1.702, -0.774, 18.519], [4.132, 11.692, 18.501], [0.894, 0.621, 20.693], [3.317, -0.765, 20.693], [0.894, 3.392, 20.693], [3.317, 2.006, 20.693], [0.894, 6.163, 20.693], [3.317, 4.778, 20.693], [0.894, 8.935, 20.693], [3.317, 7.549, 20.693], [0.894, 11.706, 20.693], [3.317, 10.32, 20.693], [1.702, 2.006, 22.849], [4.124, 0.621, 22.849], [1.702, 4.778, 22.849], [4.124, 3.392, 22.849], [1.702, 7.549, 22.849], [4.124, 6.163, 22.849], [1.702, 10.32, 22.849], [4.124, 8.935, 22.849], [1.702, -0.765, 22.849], [4.124, 11.706, 22.849]]}, "structure_relaxed_by_DFT": {"cell_angstrom": [[4.845, 0.0, 0.0], [0.0, 13.857, 0.0], [0.0, 0.0, 28.349]], "elements": ["O", "O", "O", "O", "Ga", "P", "O", "O", "Ga", "P", "O", "O", "P", "Ga", "O", "O", "O", "O", "O", "O", "O", "O", "Ga", "P", "O", "O", "Ga", "P", "O", "O", "P", "Ga", "O", "O", "O", "O", "O", "O", "O", "O", "Ga", "P", "O", "O", "Ga", "P", "O", "O", "P", "Ga", "O", "O", "O", "O", "Os", "Os", "Os", "Os", "Os", "Os", "Os", "Os", "Os", "Os", "Os", "Os", "Os", "Os", "Os", "Os", "Os", "Os", "Os", "Os", "Os", "Os", "Os", "Os", "Os", "Os", "Os", "Os", "Os", "Os", "Os", "Os", "Os", "Os", "Os", "Os", "Os", "Os", "Os", "Os"], "positions_angstrom": [[3.423, 12.635, 5.5], [2.491, 5.379, 5.709], [3.351, 7.735, 6.13], [0.711, 1.066, 6.092], [3.597, 4.092, 6.609], [2.58, 11.627, 6.325], [2.189, 10.275, 5.687], [2.703, 2.506, 6.592], [4.74, 13.369, 6.599], [2.809, 6.449, 6.788], [3.576, 11.097, 7.419], [0.46, 3.511, 6.568], [1.225, 2.236, 6.932], [3.256, 9.304, 7.031], [1.346, 12.3, 6.93], [3.885, 5.675, 7.597], [1.622, 6.862, 7.692], [3.688, 13.845, 8.04], [1.105, 1.915, 8.437], [3.729, 8.66, 8.71], [0.649, 10.251, 9.437], [3.189, 3.619, 9.442], [1.326, 6.473, 9.5], [3.752, 13.405, 9.506], [3.016, 12.082, 9.761], [0.376, 4.962, 9.894], [2.193, 2.157, 9.899], [4.608, 9.086, 9.899], [0.376, 13.209, 9.904], [2.94, 6.017, 10.266], [3.773, 4.734, 10.383], [1.327, 11.688, 10.267], [3.164, 0.682, 10.356], [0.818, 8.024, 10.18], [3.743, 9.419, 11.116], [1.196, 2.331, 11.461], [3.736, 4.217, 11.831], [1.421, 10.779, 11.866], [2.904, 12.472, 12.844], [-0.099, 7.056, 12.142], [3.603, 8.614, 12.743], [1.2, 1.85, 12.912], [0.405, 0.542, 13.082], [2.343, 7.304, 13.166], [-0.938, 4.299, 13.696], [2.017, 11.267, 13.18], [2.654, 1.628, 13.415], [0.262, 8.397, 14.035], [0.838, 7.1, 13.313], [3.622, 0.002, 13.889], [0.585, 2.981, 13.809], [2.886, 10.08, 13.797], [0.82, 11.514, 14.089], [0.624, 5.766, 14.054], [0.631, 0.283, 16.13], [3.077, -1.014, 16.151], [0.646, 3.029, 16.074], [3.046, 1.679, 16.1], [0.642, 5.819, 16.144], [3.076, 4.455, 16.081], [0.596, 8.595, 16.123], [3.028, 7.214, 16.135], [0.654, 11.416, 16.115], [3.033, 10.009, 16.08], [1.447, 1.692, 18.164], [3.865, 0.31, 18.173], [1.444, 4.439, 18.166], [3.874, 3.074, 18.154], [1.445, 7.228, 18.17], [3.859, 5.837, 18.171], [1.442, 10.0, 18.152], [3.862, 8.619, 18.157], [1.435, -1.092, 18.187], [3.864, 11.375, 18.17], [0.628, 0.299, 20.284], [3.05, -1.086, 20.284], [0.628, 3.071, 20.284], [3.05, 1.685, 20.284], [0.628, 5.842, 20.284], [3.05, 4.456, 20.284], [0.628, 8.614, 20.284], [3.05, 7.228, 20.284], [0.628, 11.385, 20.284], [3.05, 9.999, 20.284], [1.435, 1.685, 22.44], [3.858, 0.3, 22.44], [1.435, 4.456, 22.44], [3.858, 3.071, 22.44], [1.435, 7.228, 22.44], [3.858, 5.842, 22.44], [1.435, 9.999, 22.44], [3.858, 8.614, 22.44], [1.435, -1.086, 22.44], [3.858, 11.385, 22.44]]}, "run_times": ["search of a film's placings with PET-MAD (94 atoms): 88 s on 16 vCPUs (AMD EPYC).", "r²SCAN+rVV10 relaxation of a slab, 7 runs (40 to 94 atoms): 91 to 1,292 s each on 16 vCPUs (AMD EPYC, Intel Xeon).", "r²SCAN+rVV10 levels of a slab (94 atoms): 67 s on 16 vCPUs (Intel Xeon)."]}